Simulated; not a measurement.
{"formula": "SrCa2SbN", "space_group": "P4/mmm", "property": "lattice thermal conductivity", "of": {"temperature_K": 600}, "method": {"name": "the phonons' Boltzmann equation with three-phonon, four-phonon and isotope scattering, and wave-like tunnelling between branches, on forces from r²SCAN", "program": "The DFT code, phono3py 4.13 and FourPhonon 1.3, with our own scripts for the force constants", "known_error": "In our test of r²SCAN near 300 K on 7 crystals with such strongly damped phonons, it was typically a factor of 1.4 from the measured value, and mostly too low."}, "notes": ["Sr and Ca are ordered here on sites with like surroundings, over which a real sample may mix them at random. The conductivity is the ordered model's. Scattering by disorder is left out, so the disordered alloy's may be several times lower, above all where it mixes unlike masses.", "The conductivity is a mean over directions, for the perfect lattice as it is at 0 K, whether or not that survives to this temperature.", "The force constants were fitted to the forces in 102 randomly displaced supercells, with Born charges found by perturbation theory with r²SCAN.", "The strongest bonds set the cubic forces' share, which says little of a loosely held atom.", "The carriers' medians are weighted by the heat that each mode carries, and that of the free path needn't be the product of the other two. These medians follow whichever modes still carry the heat, so more scattering can raise them.", "Branches are counted from the lowest at each wavevector.", "The phonons' mesh has 2,925 wavevectors, and a listed mode's share of the heat is that of all its equivalent wavevectors together. The modes nearest Γ also stand for the longer waves that the mesh misses, so their shares, and those of the lowest frequencies, depend on the mesh. The four-phonon rates are sampled at random, so the lifetime and share of a mode that is scattered mostly that way can be far off.", "Tunnelling between branches is in the conductivity, and is left out of the shares of the heat and of the medians.", "Wavevectors q are in the reciprocal axes of the conventional cell.", "The values leave out spin–orbit coupling."], "caution": "Some of these results are doubtful; see the notes after them.", "values": {"conductivity_W_per_m_K": 2.0, "conductivity_by_axis_W_per_m_K": {"a": 2.2, "b": 2.2, "c": 1.7}, "isotopically_pure_conductivity_W_per_m_K": 2.0, "conductivity_in_100_nm_grains_W_per_m_K": 1.8, "conductivity_by_axis_within_one_100_nm_grain_W_per_m_K": {"a": 1.9, "b": 1.9, "c": 1.5}, "frequency_below_which_heat_is_carried_in_100_nm_grains_cm-1": {"50%": 86, "90%": 311}, "percent_of_heat_by_the_lowest_three_branches_in_100_nm_grains": 50, "lattice_thermal_diffusivity_mm2_per_s": 1.2, "isochoric_heat_capacity_MJ_per_m3_K": 1.65, "heat_carriers": {"median_free_path_nm": 3.3, "median_speed_km_per_s": 2.7, "median_lifetime_ps": 1.9, "percent_of_heat_capacity_that_carries_half_the_heat": 4.9}, "frequency_below_which_heat_is_carried_cm-1": {"50%": 74, "90%": 292}, "percent_of_heat_by_frequency_cm-1": {"0 to 50": 31, "50 to 100": 31, "100 to 150": 14, "150 to 200": 8, "200 to 250": 3, "250 to 300": 3, "300 to 350": 4, "350 to 400": 3, "over 400": 2}, "percent_of_heat_by_branch": {"1": 14, "2": 22, "3": 20, "4": 6, "5": 4, "6": 3, "7 to 15": 31}, "modes_that_carry_the_most_heat": [{"branch": 3, "at": "q = (1/15, 0, 1/13)", "equivalent_wavevectors": 8, "frequency_cm-1": 35, "speed_km_per_s": 4.8, "lifetime_ps": 13, "percent_of_heat": 2.6}, {"branch": 3, "at": "q = (1/15, 0, 0)", "equivalent_wavevectors": 4, "frequency_cm-1": 24, "speed_km_per_s": 5.2, "lifetime_ps": 20, "percent_of_heat": 2.5}, {"branch": 2, "at": "q = (1/15, 0, 0)", "equivalent_wavevectors": 4, "frequency_cm-1": 17, "speed_km_per_s": 3.7, "lifetime_ps": 30, "percent_of_heat": 1.9}, {"branch": 3, "at": "q = (1/15, 1/15, 1/13)", "equivalent_wavevectors": 8, "frequency_cm-1": 43, "speed_km_per_s": 4.8, "lifetime_ps": 10, "percent_of_heat": 1.8}, {"branch": 3, "at": "q = (1/15, 1/15, 0)", "equivalent_wavevectors": 4, "frequency_cm-1": 36, "speed_km_per_s": 5.2, "lifetime_ps": 15, "percent_of_heat": 1.6}, {"branch": 2, "at": "q = (1/15, 0, 1/13)", "equivalent_wavevectors": 8, "frequency_cm-1": 23, "speed_km_per_s": 3.4, "lifetime_ps": 15, "percent_of_heat": 1.5}, {"branch": 1, "at": "q = (1/15, 0, 0)", "equivalent_wavevectors": 4, "frequency_cm-1": 15, "speed_km_per_s": 3.1, "lifetime_ps": 27, "percent_of_heat": 1.2}, {"branch": 3, "at": "q = (0, 0, 1/13)", "equivalent_wavevectors": 2, "frequency_cm-1": 27, "speed_km_per_s": 5.2, "lifetime_ps": 16, "percent_of_heat": 1.1}], "heat_capacity_weighted_anharmonic_linewidth_percent_of_frequency": 5.9, "cubic_forces_at_classical_thermal_displacements_percent_of_harmonic": 20, "four_phonon_percent_of_heat_carrying_phonons_scattering": 23, "tunnelling_percent_of_conductivity": 11}, "structure": {"cell": {"a": 4.885, "c": 5.142}, "sites": [["Sr", "1a", 0, 0, 0], ["Ca", "2e", 0, 0.5, 0.5], ["Sb", "1c", 0.5, 0.5, 0], ["N", "1b", 0, 0, 0.5]], "relaxed_in": "r²SCAN", "starting_structure": "a calculated one from the Alexandria database"}, "ground_state": {"method": "r²SCAN", "program": "dft", "energy_above_hull_meV_per_atom": 21, "magnetic_order": "none"}, "notes_on_the_results": {"notes": ["The conductivity would be 34% higher without four-phonon scattering, and 2% lower in the relaxation-time approximation.", "Our own correction for the longest sound waves, which phono3py's mesh samples poorly, gives 6% of the conductivity.", "The grains' walls are taken to scatter every phonon. The conductivity in grains includes 0.23 W/(m K) of tunnelling, which was calculated again with the walls' scattering added to the modes' widths. The values by axis within one grain include tunnelling.", "Tunnelling isn't calculated again for the mean values without four-phonon scattering and with one isotope of each element, but is held at 0.23 W/(m K).", "By the fitted force constants, the lowest optical mode at Γ is 75 cm⁻¹, moving the atoms mostly along c, with 59% of its kinetic energy on Sb, 22% on Ca and 18% on Sr; and the lowest mode of the waves that double the cell, at M, is 43 cm⁻¹, moving the atoms mostly perpendicular to c, with 100% of its kinetic energy on Ca. A mode can be low because its atoms are heavy, so these shares needn't show which atom is held most loosely.", "At 600 K its phonons are strongly damped. Heat then also shifts their frequencies, which is left out, and can change the value by a third or more.", "A separate calculation of its harmonic spectrum, by frozen waves, found no imaginary mode at its own wavevectors.", "The remaining notes are on the crystal's structure and ground state.", "Without spin–orbit coupling, a narrow gap in r²SCAN of a compound of Sb, Te, Hg or Tl can be too wide as well as too narrow."]}, "run_times": {"this_property": ["Drawing of randomly displaced supercells: 2 s on 4 vCPUs (Intel Xeon).", "r²SCAN single point, 96 runs: from 9 s (20 atoms, 2×2×2 k-mesh) to 31 s (30 atoms, 12 k-points) on 4 vCPUs, summing to 33 min.", "r²SCAN single point, 10 runs (30 atoms): from 10 s (16 k-points) to 28 s (24 k-points) on 16 vCPUs, summing to 2.7 min.", "r²SCAN DFPT permittivity and Born charges with their ground state (5 atoms, 320 k-points, further k-points of its own for the field's response): 38 s on 16 vCPUs (AMD EPYC).", "phono3py and FourPhonon, phonon Boltzmann transport with three-phonon scattering and randomly sampled four-phonon processes, after a fit of force constants to given forces (5 atoms, 2,925 three-phonon q-points): 3.0 min on 16 vCPUs (AMD EPYC).", "Together these used 3.9 vCPU-hours."]}}